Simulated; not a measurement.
{"material": "amorphous SiO₂/largely crystalline HfO₂ with an oxide layer of 50% Tb and 50% Ti", "family": "dipole layers between amorphous silica and largely crystalline hafnia", "design": {"dopant": "Tb", "codopant": "Ti", "share": 50}, "added_cations_1e14_per_cm2": {"Tb": 3.63, "Ti": 3.63}, "method": "Learned potentials made this structure. NEP89 quenched the two films, and PET-MAD relaxed them, and then, with every mass set to 25 u, melted the middle of the stack at 5000 K, held it at 3200 K for 4.5 ps, cooled it to 1400 K in 9 ps and then to 100 K, and relaxed it. r²SCAN in our DFT code at 500 eV (PAW, Γ point, dipole correction) then relaxed it for up to 12 steps, towards 0.12 eV/Å. Atoms tagged 0 stayed where the potentials put them, and those tagged 2 moved as one body. The undoped stacks' and crystalline oxides' values were calculated beforehand in our DFT code, with the same PAW files. A threshold shift is the vacuum step of a blank, which is the same stack with a layer of HfO₂, less this stack's. The learned potential is poor for open 4f shells, so it melted Y in place of Tb, and only the DFT relaxation tells the two apart. There Tb is trivalent, with its 4f electrons held in the core, so their levels are left out of the gap.", "check_against_measurements": "This method missed its check: for six elements, differences between mean shifts were 0.32 V off, where 0.25 was allowed and predicting no change gives 0.44. That supports a large change's direction, and not its size. The other quantities are unchecked. No measured shift was compared for Tb. Measured with Ti alone, in other stacks: about +0.25 V for 1 nm of its oxide (Maeng et al., Applied Physics Letters 96, 082905, 2010).", "limits": "There is no silicon channel, gate metal or fixed charge, and the layer was put at the interface by hand. The potentials have no explicit long-range electrostatics. PET-MAD's energies favour large dipoles more than r²SCAN's do, so it probably exaggerates differences between layers. The slab's free faces can set its gap. The melt's height is fixed by an assumed volume for each oxide, which the added thickness mostly repeats.", "note": "This is one small glass. Its step scatters from glass to glass by 0.6 to 1.2 V, depending on the layer, so only the mean of many is a prediction. A state's shares are as our DFT code divides it among the atoms, and another division would give other shares.", "caution": "Some of these results are doubtful; see the notes after them.", "zero_of_the_shifts": "The blank only adds HfO₂ to HfO₂, which should shift nothing, yet its vacuum step lies 0.26 ± 0.05 V from that of the stack with no layer, for an unknown cause. So the zero of these shifts is unsure by about that much, and those from the blank were mostly more negative than the measured ones. This layer's mean shift is negative from the blank and positive from the stack with no layer, so the calculation doesn't show which way it moves a threshold.", "threshold_shift_of_all_cells_V": {"mean": -0.234, "standard_error": 0.068, "cells": 128, "mean_from_the_stack_with_no_layer": 0.031}, "r2SCAN": {"vacuum_step_hafnia_less_silica_eV": -0.448, "slab_gap_eV": 2.651, "highest_filled_state_shares": {"O": 0.95, "Si": 0.0, "Hf": 0.04, "Ti": 0.0, "Tb": 0.0}, "lowest_empty_state_shares": {"O": 0.2, "Si": 0.0, "Hf": 0.03, "Ti": 0.76, "Tb": 0.0}, "threshold_shift_V": -0.904, "largest_force_left_eV_per_angstrom": 0.204, "dopants": {"Tb": {"effective_coordination_number": 5.74, "oxygen_bond_angstrom": 2.3, "share_of_its_oxygens_on_Si": 0.37, "share_of_its_oxygens_on_Hf": 0.53}, "Ti": {"effective_coordination_number": 4.77, "oxygen_bond_angstrom": 1.916, "share_of_its_oxygens_on_Si": 0.35, "share_of_its_oxygens_on_Hf": 0.41}}, "Si_O_Si_bridges": 39, "oxygens_on_one_Si": 18, "O_O_bonds": 0}, "structure_from_the_learned_potentials": {"cell_angstrom": [10.5, 10.5, 29.0], "elements": "O O O O Si O O Si O Si O Si O O O O O Si Si O O Si Si Si O Si O O O Si O O O Si Si O O O Si O Si O O Si O Si O O Si O O O O O Si O O O O O O Si O Si Si O O O Si O O Si O O Hf O O O O O Hf O Hf Hf O O O Hf Hf O Hf Hf O O Hf Hf O O O O O O O O O Hf O O Hf Hf O O O O O O O Hf O O O Hf Hf Hf O Hf Hf O O O Hf O O O Hf O O O Hf O Hf O Hf O O O Ti O Tb O O Tb Tb O O O O O O O Tb O Ti Ti O Ti", "tags": "1110101011001110101010100111111101010000011100000000000110011100111100011122121222121121222221111111221212212122121121211121112222122112211121221111111111111111111111", "positions_angstrom": [[3.027, 5.321, 11.738], [8.33, 8.264, 9.92], [3.077, 1.797, 15.381], [5.884, 2.443, 5.61], [1.88, 2.485, 14.545], [0.564, 1.267, 5.525], [10.175, 6.897, 11.266], [8.22, 1.629, 8.41], [8.611, 5.842, 9.411], [3.206, 5.936, 10.294], [4.979, 0.571, 7.375], [3.121, 4.092, 7.793], [9.482, 1.892, 12.279], [0.473, 8.968, 9.819], [6.217, 0.194, 15.884], [8.508, 2.124, 5.37], [9.642, 9.481, 11.96], [9.2, 8.319, 5.987], [1.723, 8.279, 9.086], [8.0, 7.351, 5.381], [5.444, 0.613, 10.053], [5.835, 0.018, 8.628], [9.751, 8.45, 10.759], [1.862, 1.843, 8.887], [3.276, 1.653, 5.741], [4.444, 8.019, 9.043], [8.492, 2.129, 9.915], [3.403, 4.789, 9.198], [9.142, 9.888, 14.942], [9.043, 8.376, 15.534], [9.91, 4.145, 10.986], [1.935, 6.8, 9.731], [7.012, 6.582, 7.658], [9.22, 5.621, 10.886], [3.934, 6.487, 6.28], [3.174, 9.008, 9.318], [9.583, 1.3, 7.607], [5.411, 6.386, 5.585], [4.66, 1.943, 6.56], [0.157, 7.94, 5.338], [6.974, 6.236, 6.057], [8.797, 5.546, 16.499], [3.084, 1.629, 9.902], [9.828, 2.476, 10.798], [1.915, 0.639, 7.796], [9.534, 1.0, 6.003], [1.792, 3.168, 7.925], [2.84, 7.321, 5.42], [8.152, 7.243, 8.618], [7.395, 0.229, 8.222], [2.162, 9.77, 5.535], [4.149, 7.168, 7.721], [7.429, 4.682, 5.739], [3.195, 5.057, 6.505], [1.643, 8.293, 5.918], [2.446, 3.035, 13.128], [4.536, 6.944, 10.266], [9.048, 9.944, 5.736], [7.467, 2.858, 7.652], [8.164, 5.686, 12.172], [4.748, 2.261, 11.848], [8.583, 6.02, 13.783], [4.41, 3.12, 7.649], [1.981, 0.748, 6.15], [4.167, 1.066, 10.967], [0.598, 1.949, 9.952], [5.752, 8.899, 8.778], [1.608, 10.099, 17.026], [7.337, 3.072, 6.044], [9.196, 7.953, 7.59], [1.437, 8.235, 7.515], [1.233, 10.172, 18.67], [3.29, 7.684, 12.901], [9.361, 6.318, 19.096], [2.126, 0.608, 23.234], [0.374, 7.007, 23.658], [4.042, 5.248, 18.252], [2.13, 9.855, 21.65], [7.403, 0.714, 19.353], [5.627, 9.862, 21.646], [9.125, 0.609, 23.232], [5.627, 7.335, 21.847], [7.889, 5.91, 20.11], [5.626, 0.612, 23.231], [2.612, 0.473, 19.057], [0.555, 1.602, 14.498], [5.626, 2.085, 21.841], [6.606, 2.174, 16.106], [7.377, 8.449, 22.13], [7.377, 4.566, 23.603], [5.626, 5.861, 23.235], [0.378, 3.194, 22.132], [3.878, 4.566, 23.607], [0.29, 3.221, 20.0], [6.886, 5.995, 16.621], [10.293, 0.058, 13.532], [4.264, 8.409, 19.966], [5.099, 6.921, 16.177], [5.401, 8.968, 17.777], [6.253, 4.072, 16.885], [0.376, 4.564, 23.603], [9.127, 7.33, 21.837], [9.641, 4.804, 14.011], [7.38, 7.009, 23.657], [7.295, 8.182, 20.037], [7.377, 3.199, 22.129], [2.126, 7.327, 21.844], [1.869, 6.121, 19.498], [3.875, 8.447, 22.134], [9.106, 1.916, 19.355], [7.377, 9.816, 23.605], [0.375, 9.814, 23.601], [7.366, 3.753, 19.892], [2.126, 2.077, 21.842], [5.14, 2.029, 17.788], [2.439, 3.094, 17.706], [3.874, 7.007, 23.662], [5.467, 3.865, 18.879], [9.128, 2.08, 21.843], [1.767, 6.824, 15.021], [3.858, 3.351, 20.007], [1.998, 4.168, 19.441], [3.876, 3.198, 22.132], [4.23, 7.317, 18.352], [3.663, 10.413, 11.999], [0.562, 6.97, 18.301], [2.126, 5.858, 23.236], [5.626, 4.613, 21.648], [3.876, 1.757, 23.658], [3.878, 9.816, 23.607], [3.234, 1.381, 17.39], [7.375, 1.759, 23.656], [9.124, 9.858, 21.647], [1.304, 3.898, 15.213], [6.132, 9.678, 19.558], [9.127, 4.607, 21.646], [0.376, 1.756, 23.661], [0.751, 5.038, 17.443], [9.866, 3.974, 16.215], [7.545, 8.071, 16.146], [9.126, 5.86, 23.229], [9.04, 2.774, 17.613], [0.377, 8.444, 22.129], [2.129, 4.606, 21.651], [10.433, 0.603, 18.931], [8.286, 2.776, 15.166], [4.462, 3.408, 13.234], [7.121, 5.743, 14.46], [2.774, 5.23, 16.377], [10.335, 8.086, 16.501], [3.753, 4.929, 14.367], [5.06, 6.442, 13.468], [1.63, 5.366, 13.365], [5.714, 4.516, 12.584], [2.514, 7.477, 17.333], [3.637, 9.218, 15.47], [5.79, 2.615, 14.363], [0.852, 8.726, 19.311], [6.425, 5.987, 18.684], [5.474, 8.698, 13.909], [7.681, 3.35, 13.208], [9.179, 7.453, 14.15], [1.831, 8.583, 15.737], [3.601, 9.266, 13.462], [1.477, 9.487, 14.05], [5.64, 9.0, 15.775]]}, "structure_after_r2SCAN": {"cell_angstrom": [10.5, 10.5, 29.0], "elements": "O O O O Si O O Si O Si O Si O O O O O Si Si O O Si Si Si O Si O O O Si O O O Si Si O O O Si O Si O O Si O Si O O Si O O O O O Si O O O O O O Si O Si Si O O O Si O O Si O O Hf O O O O O Hf O Hf Hf O O O Hf Hf O Hf Hf O O Hf Hf O O O O O O O O O Hf O O Hf Hf O O O O O O O Hf O O O Hf Hf Hf O Hf Hf O O O Hf O O O Hf O O O Hf O Hf O Hf O O O Ti O Tb O O Tb Tb O O O O O O O Tb O Ti Ti O Ti", "tags": "1110101011001110101010100111111101010000011100000000000110011100111100011122121222121121222221111111221212212122121121211121112222122112211121221111111111111111111111", "positions_angstrom": [[2.686, 5.258, 11.657], [8.251, 8.224, 9.936], [2.643, 1.966, 15.288], [5.884, 2.443, 5.61], [1.471, 2.667, 14.429], [0.564, 1.267, 5.525], [10.052, 6.884, 11.363], [8.22, 1.629, 8.41], [8.7, 5.844, 9.322], [3.085, 5.91, 10.273], [4.979, 0.571, 7.375], [3.121, 4.092, 7.793], [9.526, 1.896, 12.166], [0.382, 8.909, 9.825], [5.856, 0.604, 15.626], [8.508, 2.124, 5.37], [9.511, 9.545, 11.91], [9.2, 8.319, 5.987], [1.65, 8.259, 9.091], [8.0, 7.351, 5.381], [5.476, 0.704, 10.029], [5.835, 0.018, 8.628], [9.657, 8.456, 10.791], [1.862, 1.843, 8.887], [3.276, 1.653, 5.741], [4.371, 8.015, 9.068], [8.485, 2.196, 9.889], [3.422, 4.794, 9.186], [8.69, 10.121, 14.634], [8.571, 8.601, 15.17], [9.948, 4.182, 10.928], [1.824, 6.753, 9.665], [7.012, 6.582, 7.658], [9.152, 5.592, 10.839], [3.934, 6.487, 6.28], [3.091, 8.99, 9.341], [9.583, 1.3, 7.607], [5.411, 6.386, 5.585], [4.66, 1.943, 6.56], [0.157, 7.94, 5.338], [6.974, 6.236, 6.057], [8.307, 5.666, 16.186], [3.134, 1.789, 9.847], [9.85, 2.527, 10.742], [1.915, 0.639, 7.796], [9.534, 1.0, 6.003], [1.792, 3.168, 7.925], [2.84, 7.321, 5.42], [8.152, 7.243, 8.618], [7.395, 0.229, 8.222], [2.162, 9.77, 5.535], [4.149, 7.168, 7.721], [7.429, 4.682, 5.739], [3.195, 5.057, 6.505], [1.643, 8.293, 5.918], [2.101, 2.97, 12.954], [4.398, 6.941, 10.302], [9.048, 9.944, 5.736], [7.467, 2.858, 7.652], [7.918, 5.589, 11.952], [4.866, 2.442, 11.794], [8.182, 6.132, 13.565], [4.41, 3.12, 7.649], [1.981, 0.748, 6.15], [4.223, 1.259, 10.922], [0.593, 1.934, 9.91], [5.681, 8.914, 8.842], [0.968, 10.255, 16.726], [7.337, 3.072, 6.044], [9.196, 7.953, 7.59], [1.437, 8.235, 7.515], [0.614, 10.462, 18.347], [2.881, 7.896, 12.679], [8.708, 6.682, 18.663], [1.547, 0.973, 22.908], [-0.205, 7.372, 23.332], [3.472, 5.626, 18.118], [1.551, 10.22, 21.324], [6.895, 1.073, 19.136], [5.048, 10.227, 21.321], [8.546, 0.975, 22.906], [5.048, 7.7, 21.521], [7.355, 6.312, 19.823], [5.047, 0.977, 22.905], [2.01, 0.733, 18.722], [0.08, 1.881, 14.601], [5.047, 2.45, 21.515], [6.321, 2.602, 15.927], [6.798, 8.814, 21.804], [6.798, 4.932, 23.278], [5.047, 6.227, 22.909], [-0.201, 3.56, 21.806], [3.299, 4.931, 23.281], [-0.316, 3.562, 19.649], [6.463, 6.288, 16.392], [10.015, 0.33, 13.404], [3.729, 8.773, 19.624], [4.651, 7.124, 15.861], [4.985, 9.317, 17.468], [5.719, 4.421, 16.695], [-0.202, 4.93, 23.278], [8.548, 7.695, 21.512], [9.452, 5.18, 13.887], [6.801, 7.374, 23.331], [6.736, 8.562, 19.724], [6.798, 3.564, 21.804], [1.548, 7.693, 21.518], [1.12, 6.435, 19.266], [3.296, 8.812, 21.808], [8.531, 2.278, 19.006], [6.798, 10.182, 23.279], [-0.204, 10.179, 23.275], [6.839, 4.122, 19.581], [1.548, 2.443, 21.517], [4.723, 2.354, 17.668], [1.997, 3.473, 17.431], [3.295, 7.373, 23.336], [4.917, 4.228, 18.677], [8.549, 2.446, 21.517], [1.378, 7.134, 14.796], [3.275, 3.648, 19.715], [1.404, 4.524, 19.142], [3.297, 3.563, 21.806], [3.832, 7.66, 18.048], [3.552, 10.655, 11.881], [-0.019, 7.271, 17.954], [1.547, 6.223, 22.91], [5.047, 4.978, 21.323], [3.297, 2.123, 23.332], [3.299, 10.181, 23.281], [2.84, 1.773, 17.256], [6.796, 2.124, 23.33], [8.545, 10.223, 21.321], [0.971, 4.166, 14.926], [5.598, 10.075, 19.261], [8.548, 4.972, 21.32], [-0.203, 2.121, 23.336], [0.229, 5.304, 17.134], [9.434, 4.157, 15.793], [7.083, 8.344, 15.843], [8.547, 6.226, 22.904], [8.243, 2.941, 17.144], [-0.202, 8.809, 21.803], [1.55, 4.972, 21.325], [9.861, 0.976, 18.532], [7.784, 3.137, 14.654], [3.89, 3.754, 13.041], [6.704, 5.908, 14.194], [2.33, 5.533, 16.166], [9.835, 8.254, 16.127], [3.29, 5.154, 14.176], [4.667, 6.74, 13.431], [1.146, 5.773, 13.16], [5.163, 4.869, 12.313], [2.045, 7.772, 17.124], [3.279, 9.489, 15.282], [5.193, 3.076, 14.264], [0.177, 9.043, 19.016], [5.861, 6.392, 18.414], [5.083, 9.006, 13.697], [6.779, 3.434, 12.717], [8.608, 7.66, 13.804], [1.467, 8.886, 15.555], [3.209, 9.499, 13.274], [1.233, 9.833, 13.831], [5.299, 9.42, 15.524]]}, "notes_on_the_results": {"known_limit": "Where our DFT code holds a lanthanide's 4f shell in the core, it uses pslibrary's PAW files with an added f projector. That projector was set by agreement with VASP, so a repeat in VASP isn't wholly independent. "}, "run_times": ["melt and quench of 2 cells with the learned potential PET-MAD, 64 runs (166 atoms): 2,041 to 7,983 s each on 4 vCPUs (AMD EPYC, Intel Xeon).", "r²SCAN relaxation in our DFT code, 128 runs (166 atoms): 125 to 1,268 s each on 16 vCPUs (AMD EPYC, Intel Xeon).", "HSE06 single point in our DFT code, 4 runs (166 atoms): 578 to 921 s each on 16 vCPUs (AMD EPYC, Intel Xeon)."]}